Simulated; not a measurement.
{"formula": "Zn4SeS3", "space_group": "P-43m", "property": "self-trapping of a carrier as a small polaron", "of": {"carrier": "hole"}, "method": {"name": "r²SCAN supercell at one k-point, searched from several distortions in PBEsol, with the carrier's self-interaction avoided by taking its energy from an orbital of the distorted, neutral cell and its forces from a run with a twentieth of it", "program": "VASP 6.6.1, with our DFT code for the permittivities", "known_error": "In 34 cases in oxides and halides, of which only three were free holes, it agreed with measurement on whether a carrier traps itself."}, "notes": ["The remaining notes are on the crystal's structure and ground state.", "The gap in r²SCAN is typically 20 to 30% too narrow, by our tests."], "values": {"trapping_energy_eV": 0.0}, "structure": {"cell": {"a": 5.459}, "sites": [["Zn", "4e", 0.2563, 0.2563, 0.2563], ["Se", "1a", 0, 0, 0], ["S", "3c", 0, 0.5, 0.5]], "relaxed_in": "r²SCAN", "starting_structure": "an ordered model of a disordered alloy, made by putting other elements into a structure from the Materials Project or the Crystallography Open Database and relaxing it with the learned potential PET-OMat"}, "ground_state": {"method": "r²SCAN", "program": "our DFT code", "energy_above_hull_meV_per_atom": 8, "magnetic_order": "none"}, "notes_on_the_results": {"notes": ["The supercell has 48 atoms, and its images lie 9.5 Å apart. In that cell, at one mean-value k-point, away from Γ, VASP relaxed four starting distortions with PBEsol, in which none bound the hole, and then the likeliest of them with r²SCAN. In r²SCAN, at that k-point, the undistorted cell's highest filled orbital is 46% on S, 28% on Se and 26% on Zn, counting only what lies within spheres about the atoms.", "No self-trapped hole was found. From the likeliest starting structure it spread too far to count as localised in both functionals, even when the forces that it exerts on the atoms were artificially increased. So the trapping energy is given as 0. A large polaron, wider than the cell, isn't ruled out.", "A starting distortion around a single atom was calculated for S, Zn and Se. The valence-band top is mixed with Zn's 3d levels, which r²SCAN puts too high. That favours a free hole, so a hole that would trap itself may have been missed."]}, "run_times": {"this_property": ["Our DFT code, r²SCAN single point (8 atoms, 54 k-points): 4 s on 4 vCPUs (AMD EPYC).", "Our DFT code, r²SCAN DFPT Γ-point phonons, permittivity and Born charges with their ground state (8 atoms, 5×5×5 k-mesh, 5×5×5 k-mesh for the density and further k-points of its own for the field's response): 19 s on 16 vCPUs (AMD EPYC).", "pydefect, finite-size charge corrections, 2 runs: 2 to 4 s each on 4 vCPUs (AMD EPYC)."]}}